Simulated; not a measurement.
{"formula": "CaMg2AgIn4", "space_group": "R-3m", "property": "relaxed structure and formation energy", "method": {"name": "r²SCAN", "program": "dft", "known_error": "On alloys and other crystals with few anions or none in our tests, it missed measured formation enthalpies by 0.05 eV per atom and volumes by 1.5% on average. Its competing phases and elements may have used any of our builds. Put on one zero, their energies agreed within 0.13 meV per atom in nine of ten, but about one magnetic run in fifty ended in another state."}, "notes": ["A learned potential took the relaxation's first steps, and DFT finished it. No distortion of lower symmetry was looked for, except any that an order of spins or orbitals brings, so the crystal may be unstable against one.", "The hull is built from a list of measured and predicted phases of these elements, in the same method. Most of those were relaxed by a learned potential and then loosely by DFT, which in a few left the potential's cell as it was.", "In our tests the cohesive energies of 22 transition metals missed by 0.4 eV per atom on average, and a compound carries its elements' errors in proportion.", "The states at the Fermi level are averaged over about 0.1 eV.", "A label such as In1 counts that element's sites, in the structure's order.", "Our list of phases has no other structure of this formula, so none was compared."], "values": {"formation_energy_eV_per_atom": -0.19, "energy_above_hull_meV_per_atom": 127, "cohesive_energy_eV_per_atom": 2.44, "band_gap_eV": 0.0, "states_at_fermi_level_per_eV_per_atom": 0.43, "unenhanced_sommerfeld_coefficient_mJ_per_K2_per_mol_of_atoms": 1.0, "density_g_per_cm3": 5.71, "volume_Å3_per_atom": 23.85, "magnetic_order": "none", "dimensions_of_bonding": 3, "is_polar": false, "nearest_neighbours_Å": {"Ag–In": 2.96, "Mg–In": 2.97, "Ca–In": 3.23}, "neighbours": {"Ca": "8 In (6 at 3.23 and 2 at 3.41 Å) and 6 Mg at 3.61 Å", "Mg": "8 In at 2.97 to 3.63 Å and 3 Ca at 3.61 Å", "Ag": "8 In (2 at 2.96 and 6 at 3.05 Å) [cube]", "In1": "3 Ag at 3.05 Å, 4 Mg (3 at 3.14 and 1 at 3.26 Å), 1 Ca at 3.41 Å and 6 In (3 at 3.48 and 3 at 3.52 Å)", "In2": "1 Ag at 2.96 Å, 4 Mg (3 at 2.97 and 1 at 3.63 Å), 3 Ca at 3.23 Å and 3 In at 3.48 Å"}, "shortest_distances_of_other_pairs_Å": {"Mg–Ag": 3.66}, "lowest_mixture_of_other_formulas": [{"formula": "CaIn2", "space_group": "P6_3/mmc", "share_of_atoms": 0.375, "formation_energy_eV_per_atom": -0.594, "structure_is_from": "the Materials Project"}, {"formula": "MgAgIn", "space_group": "P-62m", "share_of_atoms": 0.375, "formation_energy_eV_per_atom": -0.159, "structure_is_from": "Alexandria"}, {"formula": "MgIn", "space_group": "P4/mmm", "share_of_atoms": 0.25, "formation_energy_eV_per_atom": -0.136, "structure_is_from": "the Materials Project"}], "energy_above_that_mixture_meV_per_atom": 127}, "structure": {"cell": {"a": 4.992, "c": 26.518}, "sites": [["Ca", "3a", 0, 0, 0], ["Mg", "6c", 0, 0, 0.2516], ["Ag", "3b", 0, 0, 0.5], ["In", "6c", 0, 0, 0.1285], ["In", "6c", 0, 0, 0.3883]], "relaxed_in": "r²SCAN", "before_relaxation": {"source": "a calculated one from the Alexandria database", "space_group": "R-3m", "cell": {"a": 5.066, "c": 26.291}, "sites": [["Ca", "3a", 0, 0, 0], ["Mg", "6c", 0, 0, 0.253], ["Ag", "3b", 0, 0, 0.5], ["In", "6c", 0, 0, 0.1292], ["In", "6c", 0, 0, 0.3856]]}}, "notes_on_the_results": {"notes": ["The formation energy is relative to fcc Ca, hcp Mg, fcc Ag and tetragonal In.", "No moments survive from a start with parallel spins."]}, "run_times": {"relaxation_and_ground_state": ["The learned potential PET-MAD, first guess at the structure, which DFT may not use (8 atoms): 14 s on 4 vCPUs (AMD EPYC).", "r²SCAN single point, 4 runs (8 atoms): from 7 s (196 k-points, light settings) to 19 s (500 k-points) on 4 vCPUs (Intel Xeon), summing to 58 s.", "r²SCAN relaxation (8 atoms, 242 k-points, 6 steps): 7 s on 16 vCPUs (AMD EPYC).", "r²SCAN single point with band energies (8 atoms, 256 k-points, bands at 150 k-points): 15 s on 16 vCPUs (Intel Xeon).", "Together these used 11 vCPU-minutes."]}}